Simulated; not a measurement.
{"formula": "Al2O3", "crystal": "Al2O3", "space_group": "R-3c", "property": "how much a point defect lowers the lattice thermal conductivity", "of": {"defect": "Cd on Al's site", "site": "12c (0, 0, 0.1482)", "charge": -1, "unpaired_electrons": 0, "guest's_distance_from_that_site_in_r²SCAN_Å": 0.3, "masses_amu": {"Cd": 112.4, "Al": 27.0}, "1e20_per_cm3_as_percent_of_the_atoms": 0.085}, "series": ["Defects on Al's site in Al2O3, at a charge of −1, as scatterers of heat", "Cd on Al's site in Al2O3, at each charge, as a scatterer of heat", "Cd on Al's site in different crystals, at a charge of −1, as a scatterer of heat"], "method": {"programs": "VASP 6.6.1 for the forces, phono3py 4.13 for three-phonon scattering and the Boltzmann equation, FourPhonon 1.3 for four-phonon scattering, and our own scripts for the sum over the three lowest branches, isotope scattering (by Tamura's formula), relaxations, force constants and T-matrix", "steps": ["The defect's spin and starting structure were taken from a separate search of ours in VASP, among several structures.", "It was relaxed in r²SCAN in supercells of 80 and 160 sites, and from r²SCAN's structure in HSE06 and in PBEsol in 80, each at that method's own lattice constants, in a uniform background charge. Its distances and stretching constants are given for the large supercell in r²SCAN, and for the small one in the other two.", "In each of those, force constants were calculated for the guest and its first neighbours, and for any far-moved or spin-bearing atoms and their neighbours, by moves of ±0.02 Å, with symmetry used for equivalent atoms. In r²SCAN's small supercell that was done for the nearest 11 atoms, out to about the second neighbours, and every method takes the outer ones' part from there. HSE06 and PBEsol take the change from the small supercell to the large one from r²SCAN. Further out, to about 8 Å, the change in the force constants comes from the defect's strain and the pure crystal's third-order constants.", "Each phonon's rate of scattering is the T-matrix's, which holds to all orders for one defect in an endless crystal (after Mingo and others, 2010). It's averaged over the defect's orientations, multiplied by the concentration, and added to the phonon's other rates. A rate that is given for a frequency is a weighted mean over the phonons within about 12% of it, each scaled to it as the fourth power (or within about 20% and as the square, for the pure crystal's). So near a sharp resonance it can be far from the rate at that very frequency. Mass and bonds interfere, so their separate parts don't add up to the whole. A resonance here is a frequency at which one scattering channel's phase shift rises through an odd multiple of π/2, where that channel scatters as strongly as it can. It may be sharp or very broad, and is counted only if the shift goes on by at least 0.1π before it falls back. The shifts are found with the crystal's spectrum smoothed over about 0.2% of its highest frequency, so a resonance that needs a sharper feature of that spectrum, such as a flat band's edge, isn't counted. In 200 tests on coarser grids of frequencies and wavevectors, 96% gave the same result within 3%. In the others the lowest resonance moved by up to 60%, or was found on only one grid.", "The pure crystal was relaxed in each method, at 0 K and with no thermal expansion. HSE06's was relaxed in r²SCAN with the hybrid's change in the forces and stress added, as found in a supercell of 80 atoms.", "Its harmonic force constants come from moving each atom by ±0.02 Å, in r²SCAN in a supercell of 160 atoms. HSE06's and PBEsol's are those, plus the method's own difference from r²SCAN in 80 atoms. Each supercell has one k-point, away from Γ, and a cutoff of 420 eV. The dipoles' long-range part has VASP's Born charges in PBEsol, and the electronic permittivity in r²SCAN from our DFT code. It's multiplied by 1.01 in HSE06 and 0.92 in PBEsol, as fitted to their distant force constants.", "Its third- and fourth-order constants were fitted to the forces in small, randomly shaken supercells, in r²SCAN and in PBEsol. HSE06 has no fit of its own. It takes r²SCAN's, with the third order multiplied by 0.99, the ratio of the two methods' cubic forces in one shaken supercell.", "The conductivity is the lattice's alone, with three-phonon, four-phonon and natural isotope scattering, and is a mean over directions unless one is named. Relaxation times were summed over a mesh of 2,535 wavevectors, except in the three lowest branches, which our own script summed over 6,000 distinct ones that crowd towards Γ. There the three- and four-phonon rates are interpolated, with the three-phonon ones near Γ calculated on meshes two and four times as fine. For longer waves than were calculated, both are taken to fall as the square of the frequency. What the full solution of the Boltzmann equation adds to the relaxation times' result was taken from a mesh of 441 wavevectors, and the tunnelling between branches was added."], "known_error": "This method missed our pass mark against measurements at 300 K. For 11 impurities that give few free carriers, r²SCAN's added thermal resistivity is typically off by a factor of 1.6, either way, where the mark was 1.5. The worst three are off by 2.5 to 3, and the conductivity itself typically by 22%. Of 21 pairs of their samples that differ clearly, 15 are in the right order. A twelfth impurity gave no result. No oxide is in that check. It's much worse for dopants that give free carriers. For five in Si, 3C-SiC and GaN, the measured added resistivity is typically four times r²SCAN's, and can be far more, probably because the carriers' own scattering is left out. So these values aren't those of a crystal with that many free carriers. The change in the force constants is cut off beyond the nearest atoms, in every method alike. Against r²SCAN's own forces for a frozen sound wave, on ten dopants, that put the bonds' part of the scattering off by about 10% in the middle of the acoustic band, and by a typical factor of 1.5 (2.7 at worst) at the lowest frequencies tested, either way. Against published calculations of 12 defects, r²SCAN's added resistivity is within 40% for nine. For three shallow dopants it's about two to four times smaller than theirs, which we haven't explained."}, "results": {"r²SCAN": {"mean_conductivity_at_300_K_without_free_carriers_W_per_m_K": {"pure": 38.8, "1e17 per cm³": 38.8, "1e18 per cm³": 38.5, "1e19 per cm³": 36.5, "1e20 per cm³": 27.6, "1e21 per cm³": 13.5}, "defects_per_cm3_that_lower_it_by": {"a tenth": 1.9e+19, "half": 3.6e+20}, "with_1e20_defects_per_cm3": {"fall_at_300_K_percent": 29, "added_thermal_resistivity_at_300_K_m_K_per_kW": 10, "conductivity_at_300_K_with_part_of_the_scattering_W_per_m_K": {"the change of mass alone": 30.2, "the change of the bonds alone": 33.0}, "other_conductivities_W_per_m_K": {"across c, at 300 K": {"pure": 38.9, "with_defects": 27.9}, "along c, at 300 K": {"pure": 38.7, "with_defects": 27.2}, "at 200 K": {"pure": 76.0, "with_defects": 44.2}, "at 400 K": {"pure": 26.5, "with_defects": 20.7}, "at 600 K": {"pure": 16.7, "with_defects": 14.3}, "with boundaries that limit free paths to 20 nm, at 300 K": {"pure": 13.3, "with_defects": 10.9}, "with boundaries that limit free paths to 100 nm, at 300 K": {"pure": 22.5, "with_defects": 16.5}, "with boundaries that limit free paths to 1000 nm, at 300 K": {"pure": 32.2, "with_defects": 22.1}}, "below_which_half_of_the_heat_is_carried_by_relaxation_times_at_300_K": {"frequency_THz": {"pure": 5.1}, "free_path_nm": {"pure": 53}}, "mean_scattering_rates_of_phonons_at_300_K_per_ns": {"2 THz": {"by_the_defects": 1.9, "by_their_mass_alone": 0.95, "by_their_bonds_alone": 0.37, "in_the_pure_crystal": 33}, "3 THz": {"by_the_defects": 54, "by_their_mass_alone": 8.0, "by_their_bonds_alone": 2.0, "in_the_pure_crystal": 75}, "4 THz": {"by_the_defects": 240, "by_their_mass_alone": 66, "by_their_bonds_alone": 7.6, "in_the_pure_crystal": 130}, "6 THz": {"by_the_defects": 92, "by_their_mass_alone": 170, "by_their_bonds_alone": 93, "in_the_pure_crystal": 260}, "8 THz": {"by_the_defects": 100, "by_their_mass_alone": 80, "by_their_bonds_alone": 110, "in_the_pure_crystal": 360}, "12 THz": {"by_the_defects": 160, "by_their_mass_alone": 42, "by_their_bonds_alone": 150, "in_the_pure_crystal": 350}}}, "lowest_resonance": {"frequency_THz": 3.4}, "the_guest's_neighbours": [{"to": "3 O", "distance_Å": 2.06, "stretching_constant_eV_per_Å2": 13.2}, {"to": "3 O", "distance_Å": 2.32, "stretching_constant_eV_per_Å2": 3.5}], "Al's_neighbours_in_the_pure_crystal": [{"to": "3 O", "distance_Å": 1.85, "stretching_constant_eV_per_Å2": 6.7}, {"to": "3 O", "distance_Å": 1.97, "stretching_constant_eV_per_Å2": 1.5}], "principal_stiffnesses_against_moving_that_atom_alone_eV_per_Å2": {"Cd": [12.0, 25.4, 25.4], "Al in the pure crystal": [20.3, 23.0, 23.0]}}, "HSE06": {"mean_conductivity_at_300_K_without_free_carriers_W_per_m_K": {"pure": 36.7, "1e17 per cm³": 36.6, "1e18 per cm³": 36.4, "1e19 per cm³": 34.6, "1e20 per cm³": 26.5, "1e21 per cm³": 13.1}, "defects_per_cm3_that_lower_it_by": {"a tenth": 2e+19, "half": 3.9e+20}, "with_1e20_defects_per_cm3": {"fall_at_300_K_percent": 28, "added_thermal_resistivity_at_300_K_m_K_per_kW": 11, "conductivity_at_300_K_with_part_of_the_scattering_W_per_m_K": {"the change of mass alone": 28.8, "the change of the bonds alone": 31.5}, "other_conductivities_W_per_m_K": {"across c, at 300 K": {"pure": 36.7, "with_defects": 26.7}, "along c, at 300 K": {"pure": 36.6, "with_defects": 26.0}, "at 200 K": {"pure": 71.3, "with_defects": 42.2}, "at 400 K": {"pure": 25.2, "with_defects": 19.9}, "at 600 K": {"pure": 15.9, "with_defects": 13.7}, "with boundaries that limit free paths to 20 nm, at 300 K": {"pure": 12.9, "with_defects": 10.7}, "with boundaries that limit free paths to 100 nm, at 300 K": {"pure": 21.5, "with_defects": 15.9}, "with boundaries that limit free paths to 1000 nm, at 300 K": {"pure": 30.5, "with_defects": 21.3}}, "below_which_half_of_the_heat_is_carried_by_relaxation_times_at_300_K": {"frequency_THz": {"pure": 5.1}, "free_path_nm": {"pure": 51}}, "mean_scattering_rates_of_phonons_at_300_K_per_ns": {"2 THz": {"by_the_defects": 2.0, "by_their_mass_alone": 0.99, "by_their_bonds_alone": 0.39, "in_the_pure_crystal": 35}, "3 THz": {"by_the_defects": 56, "by_their_mass_alone": 8.5, "by_their_bonds_alone": 2.1, "in_the_pure_crystal": 80}, "4 THz": {"by_the_defects": 250, "by_their_mass_alone": 73, "by_their_bonds_alone": 7.7, "in_the_pure_crystal": 140}, "6 THz": {"by_the_defects": 92, "by_their_mass_alone": 160, "by_their_bonds_alone": 92, "in_the_pure_crystal": 280}, "8 THz": {"by_the_defects": 100, "by_their_mass_alone": 77, "by_their_bonds_alone": 110, "in_the_pure_crystal": 380}, "12 THz": {"by_the_defects": 160, "by_their_mass_alone": 41, "by_their_bonds_alone": 160, "in_the_pure_crystal": 380}}}, "lowest_resonance": {"frequency_THz": 3.4}, "the_guest's_neighbours": [{"to": "3 O", "distance_Å": 2.05, "stretching_constant_eV_per_Å2": 13.6}, {"to": "3 O", "distance_Å": 2.32, "stretching_constant_eV_per_Å2": 3.4}], "Al's_neighbours_in_the_pure_crystal": [{"to": "3 O", "distance_Å": 1.85, "stretching_constant_eV_per_Å2": 6.4}, {"to": "3 O", "distance_Å": 1.97, "stretching_constant_eV_per_Å2": 1.4}], "principal_stiffnesses_against_moving_that_atom_alone_eV_per_Å2": {"Cd": [11.9, 25.3, 25.3], "Al in the pure crystal": [19.9, 22.7, 22.7]}}, "PBEsol": {"mean_conductivity_at_300_K_without_free_carriers_W_per_m_K": {"pure": 35.9, "1e17 per cm³": 35.9, "1e18 per cm³": 35.6, "1e19 per cm³": 33.8, "1e20 per cm³": 25.8, "1e21 per cm³": 12.7}, "defects_per_cm3_that_lower_it_by": {"a tenth": 2e+19, "half": 3.8e+20}, "with_1e20_defects_per_cm3": {"fall_at_300_K_percent": 28, "added_thermal_resistivity_at_300_K_m_K_per_kW": 11, "conductivity_at_300_K_with_part_of_the_scattering_W_per_m_K": {"the change of mass alone": 28.1, "the change of the bonds alone": 30.7}, "other_conductivities_W_per_m_K": {"across c, at 300 K": {"pure": 36.1, "with_defects": 26.2}, "along c, at 300 K": {"pure": 35.5, "with_defects": 25.2}, "at 200 K": {"pure": 69.5, "with_defects": 41.1}, "at 400 K": {"pure": 24.7, "with_defects": 19.4}, "at 600 K": {"pure": 15.6, "with_defects": 13.4}, "with boundaries that limit free paths to 20 nm, at 300 K": {"pure": 12.7, "with_defects": 10.5}, "with boundaries that limit free paths to 100 nm, at 300 K": {"pure": 21.2, "with_defects": 15.7}, "with boundaries that limit free paths to 1000 nm, at 300 K": {"pure": 29.9, "with_defects": 20.9}}, "below_which_half_of_the_heat_is_carried_by_relaxation_times_at_300_K": {"frequency_THz": {"pure": 5.0}, "free_path_nm": {"pure": 49}}, "mean_scattering_rates_of_phonons_at_300_K_per_ns": {"2 THz": {"by_the_defects": 2.3, "by_their_mass_alone": 1.1, "by_their_bonds_alone": 0.4, "in_the_pure_crystal": 36}, "3 THz": {"by_the_defects": 110, "by_their_mass_alone": 9.8, "by_their_bonds_alone": 2.2, "in_the_pure_crystal": 81}, "4 THz": {"by_the_defects": 280, "by_their_mass_alone": 89, "by_their_bonds_alone": 8.6, "in_the_pure_crystal": 140}, "6 THz": {"by_the_defects": 83, "by_their_mass_alone": 130, "by_their_bonds_alone": 100, "in_the_pure_crystal": 280}, "8 THz": {"by_the_defects": 100, "by_their_mass_alone": 73, "by_their_bonds_alone": 110, "in_the_pure_crystal": 360}, "12 THz": {"by_the_defects": 160, "by_their_mass_alone": 38, "by_their_bonds_alone": 150, "in_the_pure_crystal": 380}}}, "lowest_resonance": {"frequency_THz": 3.3}, "the_guest's_neighbours": [{"to": "3 O", "distance_Å": 2.05, "stretching_constant_eV_per_Å2": 12.9}, {"to": "3 O", "distance_Å": 2.33, "stretching_constant_eV_per_Å2": 3.2}], "Al's_neighbours_in_the_pure_crystal": [{"to": "3 O", "distance_Å": 1.86, "stretching_constant_eV_per_Å2": 6.4}, {"to": "3 O", "distance_Å": 1.97, "stretching_constant_eV_per_Å2": 1.6}], "principal_stiffnesses_against_moving_that_atom_alone_eV_per_Å2": {"Cd": [10.9, 23.7, 23.7], "Al in the pure crystal": [19.0, 21.7, 21.7]}}}, "agreement": "At 300 K, 1e20 of these defects per cm³ lower the mean conductivity by 29% in r²SCAN, 28% in HSE06 and 28% in PBEsol. So the methods agree closely on the added resistivity, whose largest value is 1.04 times the smallest. Beside that of the Al that it replaces, the guest's mean stiffness is 5% lower in r²SCAN, 4% lower in HSE06 and 7% lower in PBEsol. In every method the change of mass alone scatters more than that of the bonds. The lowest resonance is at 3.4 THz in r²SCAN, 3.4 THz in HSE06 and 3.3 THz in PBEsol.", "structure": {"host": {"cell_in_Å": {"r²SCAN": {"a": 4.754, "c": 12.98}, "HSE06": {"a": 4.751, "c": 12.973}, "PBEsol": {"a": 4.773, "c": 13.008}}, "sites_in_r²SCAN": [["Al", "12c", 0.0, 0.0, 0.1482], ["O", "18e", 0.3063, 0.0, 0.25]], "starting_structure": "a measured one from the Crystallography Open Database"}, "the_guest's_place_in_r²SCAN_as_fractions_of_the_cell": [0.0, 0.0, 0.125], "nearby_atoms_in_r²SCAN_in_Å_from_the_guest_with_x_along_a_and_y_in_the_plane_of_a_and_b": [["Cd", 0.0, 0.0, 0.0], ["O", 1.09, 1.64, -0.59], ["O", -1.97, 0.13, -0.59], ["O", 0.87, -1.76, -0.59], ["O", 1.55, 0.05, 1.73], ["O", -0.82, 1.32, 1.73], ["O", -0.73, -1.37, 1.73], ["Al", 0.0, 0.0, 2.87], ["Al", -2.39, 1.37, 0.8], ["Al", 0.01, -2.75, 0.8], ["Al", 2.38, 1.38, 0.8], ["Al", -2.42, -1.4, -1.4], ["Al", 0.0, 2.8, -1.4], ["Al", 2.43, -1.4, -1.4], ["O", -0.92, -1.37, -2.68], ["O", -0.73, 1.48, -2.68], ["O", 1.64, -0.11, -2.68], ["O", -1.65, 2.63, -0.54], ["O", 3.1, 0.11, -0.54], ["O", -1.46, -2.74, -0.54]]}, "notes": {"on all the methods": ["These values are for this defect alone, spread at random, with no clusters or precipitates. The higher concentrations may be far more than the crystal can dissolve.", "A charged defect comes with free carriers or with other defects that balance its charge, and their own scattering is left out, as is any heat that carriers conduct. For a shallow dopant, the free carriers can scatter more than the dopant does.", "The charge's pull on the ions is included only within the supercell. In 16 tests in r²SCAN, carrying it on to 11 Å by Coulomb's law typically raised the added resistivity by about 10% (from −4 to +21%), so it's probably a little low here, unless other charges screen that pull. The rates at the lowest frequencies typically rose by half, and at most nearly threefold, while some others fell. In 56 more tests it moved the lowest resonance by over 10% in about a tenth, and at most by a factor of two.", "Spin–orbit coupling is left out.", "In r²SCAN, the added resistivity at 1e20 per cm³ changes by 0.34% without the finest mesh of wavevectors, by relaxation times, and by under 0.1% if the second neighbours' own force constants come from the strain alone.", "One of the pure crystal's shear moduli can be found from its long waves in two ways, which elasticity requires to agree. As speeds of sound, they differ by 7% in r²SCAN, probably from errors in the supercell's most distant force constants. ", "The pure crystal's own force constants and scattering rates were calculated once beforehand, in 304 core-hours, which the runs below leave out.", "VASP prints its BRMIX warning once in a charged cell's first, rough run, since that starts from neutral atoms' density. That one is harmless."]}, "run_times": ["r²SCAN relaxation in VASP, 2 runs (80 to 160 atoms): 554 to 696 s each on 16 vCPUs (AMD EPYC, Intel Xeon).", "r²SCAN force constants in VASP, 3 runs (80 to 160 atoms): 1,053 to 1,953 s each on 16 vCPUs (AMD EPYC, Intel Xeon).", "the change in the force constants, and the supercell's stability, 4 runs: 1 to 2 s each on 4 vCPUs (AMD EPYC, Intel Xeon).", "the T-matrix, and the Boltzmann equation in phono3py, 3 runs: 176 to 188 s each on 16 vCPUs (AMD EPYC, Intel Xeon).", "the scattering's phase shifts, for any resonances, 3 runs: 63 to 87 s each on 16 vCPUs (AMD EPYC).", "HSE06 relaxation in VASP (80 atoms): 548 s on 16 vCPUs (AMD EPYC).", "HSE06 force constants in VASP (80 atoms): 2,712 s on 16 vCPUs (Intel Xeon).", "PBEsol relaxation in VASP (80 atoms): 72 s on 16 vCPUs (AMD EPYC).", "PBEsol force constants in VASP (80 atoms): 467 s on 16 vCPUs (AMD EPYC)."]}